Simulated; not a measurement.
{"formula": "YNbRh2Sb2", "space_group": "Pmn2_1", "property": "relaxed structure and formation energy", "method": {"name": "r²SCAN", "program": "dft", "known_error": "On compounds other than oxides and halides in our tests, it missed measured formation enthalpies by 0.06 eV per atom and volumes by 1.6% on average. Its competing phases and elements may have used one too. Put on one zero, their energies agreed within 0.13 meV per atom in nine of ten, but about one magnetic run in fifty ended in another state."}, "notes": ["A learned potential took the relaxation's first steps, and DFT finished it. No distortion of lower symmetry was looked for, except any that an order of spins or orbitals brings, so the crystal may be unstable against one.", "The values with spin–orbit coupling rest on a further run, with no atom moved. All the others leave it out.", "The hull is built from a list of measured and predicted phases of these elements, in the same method. Most of those were relaxed by a learned potential and then loosely by DFT, which in a few left the potential's cell as it was.", "In our tests the cohesive energies of 22 transition metals missed by 0.4 eV per atom on average, and a compound carries its elements' errors in proportion.", "A label such as Rh1 counts that element's sites, in the structure's order.", "Our list of phases has no other structure of this formula, so none was compared."], "caution": "Some of these results are doubtful; see the notes after them.", "values": {"formation_energy_eV_per_atom": -0.94, "energy_above_hull_meV_per_atom": 0, "cohesive_energy_eV_per_atom": 5.36, "band_gap_eV": 0.76, "gap_is_direct": false, "least_direct_gap_eV": 1.11, "density_g_per_cm3": 8.24, "volume_Å3_per_atom": 21.2, "magnetic_order": "none", "formation_energy_with_spin_orbit_eV_per_atom": -0.936, "band_gap_with_spin_orbit_eV": 0.72, "least_direct_gap_with_spin_orbit_eV": 1.1, "dimensions_of_bonding": 3, "is_polar": true, "nearest_neighbours_Å": {"Nb–Rh": 2.48, "Rh–Sb": 2.62, "Y–Rh": 2.81}, "neighbours": {"Y": "4 Rh (2 at 2.81, 1 at 2.88 and 1 at 2.96 Å) and 6 Sb (1 at 3.14, 4 at 3.19 and 1 at 3.20 Å)", "Nb": "4 Rh (1 at 2.48, 1 at 2.64 and 2 at 2.71 Å) and 6 Sb at 3.11 to 3.22 Å", "Rh1": "4 Sb (1 at 2.62, 1 at 2.73 and 2 at 2.75 Å), 3 Nb (1 at 2.64 and 2 at 2.71 Å) and 1 Y at 2.96 Å", "Rh2": "1 Nb at 2.48 Å, 4 Sb (2 at 2.71, 1 at 2.73 and 1 at 3.02 Å) and 3 Y (2 at 2.81 and 1 at 2.88 Å)", "Sb1": "4 Rh (2 at 2.71, 1 at 2.73 and 1 at 3.02 Å), 4 Y (1 at 3.14, 2 at 3.19 and 1 at 3.20 Å) and 2 Nb at 3.17 Å", "Sb2": "4 Rh (1 at 2.62, 1 at 2.73 and 2 at 2.75 Å), 4 Nb (1 at 3.11, 2 at 3.14 and 1 at 3.22 Å) and 2 Y at 3.19 Å"}, "lowest_mixture_of_other_formulas": [{"formula": "Nb4Rh5Sb5", "space_group": "I-4", "share_of_atoms": 0.467, "formation_energy_eV_per_atom": -0.632, "structure_is_from": "OQMD"}, {"formula": "YSb", "space_group": "Fm-3m", "share_of_atoms": 0.2, "formation_energy_eV_per_atom": -1.399, "structure_is_from": "the Materials Project"}, {"formula": "YRhSb", "space_group": "Pnma", "share_of_atoms": 0.2, "formation_energy_eV_per_atom": -1.116, "structure_is_by_analogy": true}, {"formula": "NbRh3", "space_group": "P6_3/mmc", "share_of_atoms": 0.133, "formation_energy_eV_per_atom": -0.582, "structure_is_from": "the Materials Project"}], "energy_above_that_mixture_meV_per_atom": -64}, "structure": {"cell": {"a": 4.476, "b": 8.972, "c": 6.337}, "sites": [["Y", "2a", 0, 0.1236, 0], ["Nb", "2a", 0, 0.6208, 0.0142], ["Rh", "2a", 0, 0.3905, 0.2737], ["Rh", "2a", 0, 0.849, 0.2341], ["Sb", "2a", 0, 0.13, 0.4957], ["Sb", "2a", 0, 0.624, 0.523]], "relaxed_in": "r²SCAN", "before_relaxation": {"source": "a calculated one from the Open Quantum Materials Database", "space_group": "Pmn2_1", "cell": {"a": 4.487, "b": 8.994, "c": 6.359}, "sites": [["Y", "2a", 0, 0.1241, 0], ["Nb", "2a", 0, 0.6215, 0.0115], ["Rh", "2a", 0, 0.3899, 0.2716], ["Rh", "2a", 0, 0.852, 0.2352], ["Sb", "2a", 0, 0.1291, 0.4951], ["Sb", "2a", 0, 0.6239, 0.5208]]}}, "notes_on_the_results": {"notes": ["The formation energy is relative to hcp Y (ferromagnetic in r²SCAN, unlike the real metal; the moments lower it by about 40 meV per atom), bcc Nb, fcc Rh and rhombohedral Sb.", "The relaxed crystal is itself among the listed phases, one from OQMD.", "No moments survive from a start with parallel spins.", "The band gap is indirect, from Γ to a point near k = (0.46, 0, 0). The least direct gap lies at Γ. Here k is in the reciprocal axes of the conventional cell.", "Without spin–orbit coupling, a narrow gap in r²SCAN of a compound of Sb, Te, Hg or Tl can be too wide as well as too narrow."]}, "run_times": {"relaxation_and_ground_state": ["The learned potential PET-MAD, first guess at the structure, which DFT may not use (12 atoms): 14 s on 4 vCPUs (AMD EPYC).", "r²SCAN single point, 4 runs (12 atoms): from 15 s (48 k-points) to 40 s (192 k-points) on 4 vCPUs (AMD EPYC), summing to 1.9 min.", "r²SCAN relaxation (12 atoms, 80 k-points, 7 steps): 20 s on 16 vCPUs (AMD EPYC).", "r²SCAN single point with band energies (12 atoms, 96 k-points, bands at 108 k-points): 21 s on 16 vCPUs (AMD EPYC).", "r²SCAN single point with band energies, 2 runs (12 atoms, 96 k-points): 31 s (bands at 7 k-points) and 35 s (bands at 15 k-points) on 4 vCPUs (AMD EPYC).", "r²SCAN+SOC single point with band energies (12 atoms, 48 k-points, bands at 14 k-points): 25 s on 16 vCPUs (AMD EPYC).", "Together these used 31 vCPU-minutes."]}}